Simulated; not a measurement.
{"formula": "YCoC", "space_group": "P4/mmm", "property": "Bader charges", "method": {"name": "r²SCAN, with Bader's analysis of the density", "program": "our DFT code", "known_error": "In our tests on over 100 crystals, our DFT code's and VASP's mean charges of an element differed by 0.01 e in the median, and by about 0.3 e at most, in perchlorates, where our DFT code's match a calculation with all the electrons."}, "notes": ["A Bader charge is not an oxidation state: in a salt it's usually smaller, and in an alloy it also counts how the atoms share the space.", "Our own script averages the atoms' charges, and gives any maximum of the density on a bond between two like atoms of a non-metal or metalloid to those atoms.", "Electrons between the atoms, as in an electride, count as an atom's unless the density has a maximum there.", "The remaining notes are on the crystal's structure and ground state.", "r²SCAN puts the magnetic metals Cr, Fe and Co too low in energy beside many of their compounds, so one that has been made can seem unstable, most of all where that element is among its competing phases.", "r²SCAN can give a metal moments that are too large, or that the real one lacks, and can choose the wrong order."], "caution": "The crystal's structure or ground state is in some doubt; see the notes after the results.", "values": {"mean_charges_e": {"Y": 1.82, "Co": -0.16, "C": -1.66}, "mean_basin_volumes_Å3": {"Y": 14.5, "Co": 17.7, "C": 13.8}}, "structure": {"cell": {"a": 3.563, "c": 3.624}, "sites": [["Y", "1a", 0, 0, 0], ["Co", "1d", 0.5, 0.5, 0.5], ["C", "1c", 0.5, 0.5, 0]], "relaxed_in": "r²SCAN", "starting_structure": "a calculated one from the Alexandria database"}, "ground_state": {"method": "r²SCAN", "program": "our DFT code", "energy_above_hull_meV_per_atom": 67, "magnetic_order": "antiferromagnetic"}, "notes_on_the_results": {"notes": ["The remaining notes are on the crystal's structure and ground state.", "The crystal lies 67 meV per atom above another structure of this formula, one from the Materials Project in space group P4_2/mmc."]}, "run_times": {"this_property": ["Our DFT code, r²SCAN single point with Bader charges (6 atoms, 10×10×10 k-mesh, spin-polarised): 51 s on 4 vCPUs (Intel Xeon)."]}}